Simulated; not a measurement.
{"formula": "C9H3FMn2O6", "space_group": "C2/c", "property": "magnetic ground state among collinear orders", "method": {"name": "r²SCAN+rVV10", "program": "dft", "known_error": "On insulators without a U in our tests, it told rightly whether a magnet has a net moment or is an antiferromagnet in 124 of 135, missed measured ordered moments by 0.4 μB on average, and gave an order to 9 of 22 that really have none. Its competing phases and elements may have used one too. Put on one zero, their energies agreed within 0.13 meV per atom in nine of ten, but about one magnetic run in fifty ended in another state."}, "notes": ["The moments are spins alone, and a site's is that within a sphere whose radius is about 0.4 of its atom's shortest bond.", "Without a U, the gap in r²SCAN+rVV10 of a compound with moments on an open d shell can be several times too narrow."], "caution": "Some of these results are doubtful; see the notes after them.", "values": {"magnetic_order": "antiferromagnetic", "kind_of_order_is_decided_in_this_method": true, "net_moment_μB_per_formula_unit": 0.0, "site_moments_μB": {"Mn": [4.09, -4.09]}, "list_of_orders": [{"order": "spins opposed in all of the Mn–Mn pairs at 3.36 Å, none at 3.63 Å, all at 3.94 Å and all at 7.99 Å", "energy_meV_per_magnetic_atom": -11.7}, {"order": "the ground state's order (spins opposed in all of the Mn–Mn pairs at 3.36 Å, none at 3.63 Å, all at 3.94 Å and none at 7.99 Å)", "energy_meV_per_magnetic_atom": -11.7}, {"order": "spins opposed in none of the Mn–Mn pairs at 3.36 Å, all at 3.63 Å, all at 3.94 Å and half at 7.99 Å", "energy_meV_per_magnetic_atom": -10.0}, {"order": "spins opposed in none of the Mn–Mn pairs at 3.36 Å, all at 3.63 Å, all at 3.94 Å and none at 7.99 Å", "energy_meV_per_magnetic_atom": -10.0}, {"order": "parallel spins", "energy_meV_per_magnetic_atom": 0}]}, "structure": {"cell": {"a": 10.499, "b": 19.202, "c": 5.183, "beta": 114.97}, "sites": [["Mn", "8f", 0.154, 0.0556, 0.1281], ["H", "4e", 0, 0.5399, 0.25], ["H", "8f", 0.1546, 0.2665, 0.1829], ["C", "4e", 0, 0.5964, 0.25], ["C", "4e", 0, 0.7408, 0.25], ["C", "4e", 0, 0.8186, 0.25], ["C", "8f", 0.0875, 0.2952, 0.9944], ["C", "8f", 0.0911, 0.3676, 0.9902], ["C", "8f", 0.1927, 0.4084, 0.2344], ["O", "8f", 0.0767, 0.1513, 0.979], ["O", "8f", 0.2199, 0.3916, 0.4837], ["O", "8f", 0.2519, 0.0392, 0.8357], ["F", "4e", 0, 0.0131, 0.25]], "relaxed_in": "r²SCAN+rVV10", "starting_structure": "a measured one from the Crystallography Open Database"}, "ground_state": {"method": "r²SCAN+rVV10", "program": "dft", "energy_above_hull_meV_per_atom": 166}, "notes_on_the_results": {"notes": ["By their coarse meshes of k-points, the list's energies can be several meV off.", "Spins are opposed in all of the Mn–Mn pairs at 3.36 Å and in none at 3.63 Å. The spins form (001) layers 1.2 Å apart, two up and two down.", "This is the lowest state found from 13 collinear starts. The list's distances and energies, per Mn, are from rougher runs with fewer k-points, on the structure relaxed from parallel spins. With the full k-points, and relaxed only where that promised a gain, this state lies 11.7 meV per Mn below parallel spins. Relaxing this order promised next to no gain, so its structure is the one to which the parallel start relaxed. The list leaves out further states, from −9.9 up."]}}